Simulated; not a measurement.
{"formula": "RbNa2MnBr6", "space_group": "P1", "property": "orbital make-up of the electronic states", "method": {"name": "r²SCAN+U+rVV10 (U = 1.7 eV on Mn), with Löwdin's projections of the states", "program": "our DFT code", "known_error": "In our tests on eleven compounds of Cr to Ni, VASP's U, which acts on other orbitals than our DFT code's, gave the d states 1 to 9 points more of the valence edge, in one made the lowest empty state another band's, and moved the d states' centre up by up to 0.4 eV and the anion's p down by up to 0.6 in the five where those were compared, while another choice of orbitals often changes a share by 10 to 60% of itself."}, "notes": ["Our DFT code projects the states on free atoms' orbitals, made orthogonal by Löwdin's method, and our own script averages over energy, so counts and shares are approximate.", "A shell's centre is the mean energy of the middle 80% of its filled states, over all its element's atoms, and its marks are the means around their 10% and 90% points. Its count includes its share of the bonds, so a formally empty shell has one too.", "Energies are from the valence-band top, and states are counted down to −12 eV, or −17 for Rb 4p and Br 4p. A shell may have gaps between its marks, so its centre is a mean and needn't be a level. Weight in a distant band can pull a mark far out, and the centre too.", "The U lowers the filled states of the shell that it acts on and raises the empty ones, so these figures depend on its size.", "The shares of the highest filled and the lowest empty state are means over any states that are degenerate with them. Those within 0.3 eV can differ, since a flatter band nearby can outweigh that state.", "The rest of the states lies in shells that aren't named, such as most elements' outer s, or in no orbital, as between the atoms. Most metals' empty p shells aren't projected on, so their neighbours' counts and shares take in part of that weight.", "These states are calculated without spin–orbit coupling, which would split Br 4p and Rb 4p.", "The remaining notes are on the crystal's structure and ground state.", "In our tests on five chlorides and bromides, the gap in r²SCAN with a U was up to 1.5 eV too narrow.", "r²SCAN+U+rVV10 can choose the wrong magnetic order, or give one to a crystal that really has none."], "caution": "The crystal's structure or ground state is in some doubt; see the notes after the results.", "values": {"filled_shells": {"Rb 4p": {"electrons_per_atom": 6.0, "centre_eV": -9.4, "lower_mark_eV": -9.4, "upper_mark_eV": -9.3}, "Mn 3d": {"electrons_per_atom": 5.2, "centre_eV": -3.82, "lower_mark_eV": -4.4, "upper_mark_eV": -1.6}, "Br 4p": {"electrons_per_atom": 5.6, "centre_eV": -1.52, "lower_mark_eV": -3.2, "upper_mark_eV": -0.3}}, "shares_within_0.3_eV_of_the_valence_band_top_percent": {"Br 4p": 98, "Mn 3d": 1, "the rest": 1}, "shares_within_0.3_eV_of_the_conduction_band_bottom_percent": {"Br 4p": 72, "Mn 3d": 26, "the rest": 2}, "shares_of_the_highest_filled_state_percent": {"Br 4p": 98, "Mn 3d": 1, "the rest": 1}, "shares_of_the_lowest_empty_state_percent": {"Br 4p": 70, "Mn 3d": 27, "the rest": 3}, "other_spins_edge_below_the_valence_band_top_eV": 0.06, "other_spins_edge_above_the_conduction_band_bottom_eV": 3.02, "top_and_bottom_have_opposite_spins": false}, "structure": {"cell": {"a": 6.995, "b": 7.196, "c": 7.202, "alpha": 68.04, "beta": 68.03, "gamma": 74.34}, "sites": [["Rb", "1a", 0, 0, 0], ["Na", "1a", 0.2596, 0.1997, 0.3168], ["Na", "1a", 0.6445, 0.6721, 0.9161], ["Mn", "1a", 0.1907, 0.6141, 0.6024], ["Br", "1a", 0.0449, 0.5047, 1.0054], ["Br", "1a", 0.4216, 0.8146, 0.6077], ["Br", "1a", 0.4881, 0.4426, 0.3699], ["Br", "1a", 0.5001, 0.0533, 0.9818], ["Br", "1a", 0.9414, 0.9381, 0.5112], ["Br", "1a", 0.9458, 0.4293, 0.5948]], "relaxed_in": "r²SCAN+U+rVV10 (U = 1.7 eV on Mn)", "starting_structure": "a calculated one from the Alexandria database"}, "ground_state": {"method": "r²SCAN+U+rVV10", "program": "our DFT code", "energy_above_hull_meV_per_atom": 99, "magnetic_order": "ferromagnetic"}, "notes_on_the_results": {"notes": ["The highest energy at which Rb 4p holds most of the states is −9.30 eV, and the next band begins 4.80 eV above that.", "The remaining notes are on the crystal's structure and ground state.", "The crystal's relaxation moved far from the starting structure.", "The electrons with a U may settle in several states, and this is the lowest that a search found in this cell."]}, "run_times": {"this_property": ["Our DFT code, r²SCAN+U+rVV10 single point with density of states (10 atoms, 5×5×5 k-mesh, 9×9×9 k-mesh for the density of states, spin-polarised): 4.1 min on 16 vCPUs (Intel Xeon)."]}}